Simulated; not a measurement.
{"formula": "Pd3Cu5", "space_group": "Cmmm", "property": "electric field gradients and quadrupole couplings", "method": {"name": "r²SCAN", "program": "dft", "known_error": "In our tests on 74 crystals, 83 quadrupole couplings of various elements lay typically 10% from the measured ones, and within 25% four times in five, though small ones can be far off."}, "notes": ["The gradients are for atoms at rest. Vzz is the tensor's principal value of largest size. A coupling is the size of eQVzz/h, for the isotope's tabulated quadrupole moment Q (Stone, IAEA, INDC(NDS)-0833, 2021). A site's number counts its element's sites in the structure's order."], "caution": "Some of these results are doubtful; see the notes after them.", "values": {"sites": {"Pd1": {"Vzz_1e21_V_per_m2": null}, "Pd2": {"Vzz_1e21_V_per_m2": null}, "Cu1": {"Vzz_1e21_V_per_m2": 2.67, "asymmetry": 0.31, "Vzz_axis": "along a", "isotope": "63Cu", "quadrupole_coupling_size_MHz": 14.2, "highest_NQR_line_MHz": 7.23}, "Cu2": {"Vzz_1e21_V_per_m2": 1.63, "asymmetry": 0.28, "Vzz_axis": "at 29° to its shortest bond (to Cu)", "isotope": "63Cu", "quadrupole_coupling_size_MHz": 8.68, "highest_NQR_line_MHz": 4.4}, "Cu3": {"Vzz_1e21_V_per_m2": 1.46, "asymmetry": 0.51, "Vzz_axis": "along c", "isotope": "63Cu", "quadrupole_coupling_size_MHz": 7.75, "highest_NQR_line_MHz": 4.04}}}, "structure": {"cell": {"a": 7.022, "b": 7.67, "c": 3.82}, "sites": [["Pd", "2a", 0, 0, 0], ["Pd", "4j", 0, 0.2601, 0.5], ["Cu", "2b", 0.5, 0, 0], ["Cu", "4e", 0.25, 0.25, 0], ["Cu", "4h", 0.2484, 0, 0.5]], "relaxed_in": "r²SCAN", "starting_structure": "a calculated one, made by putting other elements into a structure from the Materials Project or the Crystallography Open Database and relaxing it with the learned potential PET-OMat"}, "ground_state": {"method": "r²SCAN", "program": "dft", "energy_above_hull_meV_per_atom": 11, "magnetic_order": "none"}, "notes_on_the_results": {"notes": ["In 10²¹ V/m², Vzz comes out as +3.27 (asymmetry 0.32) at Pd1 and +1.87 (asymmetry 0.11) at Pd2. That isn't given as a value, since it's what is left of large parts that cancel, on which our codes have disagreed.", "By Löwdin's projections, Cu1's d orbitals hold 9.81 electrons, and dxy + dx²−y² − (dxz + dyz)/2 − dz² is 0.00, with z along the axis of Vzz; Cu2's d orbitals hold 9.78 electrons, and dxy + dx²−y² − (dxz + dyz)/2 − dz² is −0.01, with z along the axis of Vzz; Cu3's d orbitals hold 9.78 electrons, and dxy + dx²−y² − (dxz + dyz)/2 − dz² is 0.00, with z along the axis of Vzz. These counts move charge from anions to cations, so they compare only between sites with like neighbours, and to about 0.03 electron. A positive imbalance makes Vzz more positive, but uneven p orbitals, which aren't counted, often outweigh it."]}, "run_times": {"this_property": ["r²SCAN single point with electric field gradients, 2 runs (8 atoms): 30 s (1,728 k-points) and 51 s (3,840 k-points) on 16 vCPUs.", "r²SCAN single point (8 atoms, 900 k-points): 31 s on 4 vCPUs (AMD EPYC).", "Together these used 24 vCPU-minutes."]}}